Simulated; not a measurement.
{"formula": "SrAuScS3", "space_group": "P2_1/m", "property": "electric field gradients and quadrupole couplings", "method": {"name": "r²SCAN", "program": "dft", "known_error": "These runs use's own PAW data, which differ from the ground state's."}, "notes": ["The gradients are for atoms at rest. Vzz is the tensor's principal value of largest size. A coupling is the size of eQVzz/h, for the isotope's tabulated quadrupole moment Q (Stone, IAEA, INDC(NDS)-0833, 2021). A site's number counts its element's sites in the structure's order.", "Spin–orbit coupling is left out, which can move the gradients at and beside Au. In our tests it moved some heavy elements' by next to nothing, and Bi's in Bi₂Se₃ by over half.", "The remaining notes are on the crystal's structure and ground state.", "The ground state's two gaps alone don't show whether spin–orbit coupling has inverted the bands."], "caution": "Some of these results are doubtful; see the notes after them.", "structure": {"cell": {"a": 7.937, "b": 3.82, "c": 9.042, "beta": 106.28}, "sites": [["Sr", "2e", 0.2051, 0.25, 0.2212], ["Au", "2e", 0.1205, 0.25, 0.536], ["Sc", "2e", 0.6764, 0.25, 0.1602], ["S", "2e", 0.1056, 0.25, 0.8586], ["S", "2e", 0.5562, 0.25, 0.8631], ["S", "2e", 0.6839, 0.25, 0.4508]], "relaxed_in": "r²SCAN", "starting_structure": "a calculated one from the Open Quantum Materials Database"}, "values": {"sites": {"Sr": {"Vzz_1e21_V_per_m2": -3.6, "asymmetry": 0.34, "isotope": "87Sr", "quadrupole_coupling_size_MHz": 26.6, "highest_NQR_line_MHz": 4.38}, "Au": {"Vzz_1e21_V_per_m2": 25.5, "asymmetry": 0.35, "Vzz_axis": "along c", "isotope": "197Au", "quadrupole_coupling_size_MHz": 338, "highest_NQR_line_MHz": 172}, "Sc": {"Vzz_1e21_V_per_m2": -1.26, "asymmetry": 0.91, "isotope": "45Sc", "quadrupole_coupling_size_MHz": 6.7, "highest_NQR_line_MHz": 1.31}, "S1": {"Vzz_1e21_V_per_m2": 1.77, "asymmetry": 0.56, "isotope": "33S", "quadrupole_coupling_size_MHz": 2.96, "highest_NQR_line_MHz": 1.56}, "S2": {"Vzz_1e21_V_per_m2": -1.55, "asymmetry": 0.02, "isotope": "33S", "quadrupole_coupling_size_MHz": 2.59, "highest_NQR_line_MHz": 1.3}, "S3": {"Vzz_1e21_V_per_m2": -9.3, "asymmetry": 0.12, "isotope": "33S", "quadrupole_coupling_size_MHz": 15.6, "highest_NQR_line_MHz": 7.82}}}, "ground_state": {"method": "r²SCAN", "program": "dft", "energy_above_hull_meV_per_atom": 95, "magnetic_order": "none"}, "notes_on_the_results": {"notes": ["By Löwdin's projections in the DFT code, Au's d orbitals hold 9.57 electrons, and dxy + dx²−y² − (dxz + dyz)/2 − dz² is −0.17, with z along the axis of Vzz. These counts move charge from anions to cations, so they compare only between sites with like neighbours, and to about 0.03 electron. A positive imbalance makes Vzz more positive, but uneven p orbitals, which aren't counted, often outweigh it.", "The gradient at Au is less sure than the known error says. Those of linear gold(I) were 11 to 38% too small, and those of square-planar gold(III) up to 1.9 mm/s off, most of all where the measured one is near zero.", "At Sr, Sc, S1, S2 and S3, a coarser mesh of k-points may change the gradient by up to a quarter, or by 0.04 × 10²¹ V/m² where it is small.", "Where the asymmetry is near 1, Vzz's sign and axis say little.", "The remaining notes are on the crystal's structure and ground state.", "The crystal's relaxation moved far from the starting structure.", "The ground state's bands, in r²SCAN, touch or overlap only slightly, and that functional can close a real gap."]}, "run_times": {"this_property": ["r²SCAN single point with electric field gradients (12 atoms, 756 k-points): 3.1 min on 4 vCPUs (Intel Xeon).", "r²SCAN single point with electric field gradients on a coarser k-mesh as a check (12 atoms, 336 k-points): 64 s on 4 vCPUs (Intel Xeon).", "r²SCAN single point (12 atoms, 336 k-points): 15 s on 16 vCPUs (AMD EPYC).", "Together these used 21 vCPU-minutes."]}}